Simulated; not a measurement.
{"formula": "BaDy2CuO5", "space_group": "Pnma", "property": "a calculation that gave no result", "of": "the electronic and static permittivities, Born charges and optical vibrations at Γ", "method": {"name": "the dielectric response, starting from the crystal as relaxed in r²SCAN+U (U = 3 eV on Cu)", "program": "our DFT code", "in_general": "Perturbation theory gives the electronic permittivity and, except in most magnets, the Born charges. Where it can't take the ground state's functional, another stands in. Harmonic vibrations give the ions' part. Against measurements, r²SCAN's electronic permittivity was typically 5% off (HSE06's 2%), at worst 31% high or 66% low, and the top frequency 3%. Across 120 crystals, r²SCAN's static permittivity was typically 4% off below 20, and 21% above. Our DFT code gives the electrons' response and force constants. A repeat uses VASP. Our own scripts take slopes where runs give only forces or Berry phases, impose symmetry and sum rules, find the modes, and apply Gonze and Lee's formulas.", "caveats": ["Our PAW files hold the 4f electrons of Dy in the core, as those of a trivalent ion, so its 4f moments and levels are left out unless a method treats that shell by name."]}, "notes": ["Its times may leave out other runs that it had begun."], "structure": {"cell": {"a": 12.157, "b": 5.659, "c": 7.138}, "sites": [["Ba", "4c", 0.0952, 0.25, 0.0695], ["Dy", "4c", 0.2118, 0.25, 0.6155], ["Dy", "4c", 0.4259, 0.25, 0.8968], ["Cu", "4c", 0.3399, 0.25, 0.2858], ["O", "4c", 0.4, 0.25, 0.5813], ["O", "8d", 0.0676, 0.5067, 0.6642], ["O", "8d", 0.2276, 0.0044, 0.3557]], "relaxed_in": "r²SCAN+U (U = 3 eV on Cu)", "starting_structure": "a measured one from the Crystallography Open Database"}, "notes_on_the_results": {"notes": ["It was stopped before it finished."]}, "run_times": {"this_calculation": ["Our DFT code, r²SCAN+U finite-difference Γ-point phonons with their ground state, unfinished (72 atoms, 16 k-points, spin-polarised): 5.5 h on 16 vCPUs (Intel Xeon)."]}}